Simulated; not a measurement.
{"step": "PH3* → PH2* + H*", "face": "CoSi(100)", "about": "Part of a network of reactions for the thermal atomic layer deposition of CoSi on itself. The slab was cut from the crystal at rev-vdW-DF2's lattice (a = 4.419 Å), and is 7.5 Å thick, with its lowest 50% of atoms held and Co and Si outermost. In rev-vdW-DF2 it had the lowest surface energy, by only 1 to 3%, of 29 endings of 6 low-index faces that aren't polar, each in its smallest cell, at chemical potentials midway between those of the film's equilibria with its two neighbouring solids. In rev-vdW-DF2's tests of this slab with Cl, CO and an adatom, a finer k-mesh than the energies' moved an energy of adsorption by up to 0.008 eV (0.5%), a wider cell (where the site was the same) by 0.005 eV (0.3%), and more held layers by 0.01 eV (0.7%), where the percentages are of those energies' mean size. The clean slab has no moment in rev-vdW-DF2, but r²SCAN+rVV10 has a magnetic state that is 20 meV an atom lower, which isn't used.", "method": "Plane-wave PAW DFT in our DFT code. rev-vdW-DF2 made the structures and vibrations, from starts that learned potentials proposed, and r²SCAN+rVV10, optB88-vdW and RPBE are single points on those structures. optB88-vdW is close kin to rev-vdW-DF2, so their agreement shows little, and RPBE has no dispersion, so it binds large fragments too weakly. A star marks what is adsorbed. Each fragment is alone in its cell on a clean face, where a film that grows is crowded and rough. Energies are electronic, with no zero-point energy unless they say so. The slab is Co48Si48, with its lowest 48 atoms held, in a cell of 1.17 nm² by 22.5 Å, with a dipole correction. Its k-mesh is 2×2 shifted for structures and 3×3 for energies, which are extrapolated from a Gaussian smearing of 0.2 eV. Each energy had a search for lower electronic states. rev-vdW-DF2's also tested for a magnet, and the other methods have spin only where it found one. Wavenumbers are with the slab held still, so by the reduced mass the stretch of a bond to one of its atoms is too low, by up to about half where that atom is much the lighter. Reactants and products are each at their lowest found, and apart, from runs that aren't among those timed here. Free molecules and solids were relaxed in rev-vdW-DF2 too, in cells and meshes of their own, and each method has one cutoff for them and the slab. Atoms count as bonded within 1.22 times the sum of their covalent radii plus 0.1 Å, and hollows of different stacking aren't told apart.", "search": "The learned potential PET-MAD began 18 scans and 40 guesses with the bonds half made, and refined the lowest, which it also tried at 24 other places. Another learned potential climbed from 32 copies of the lowest tops. DFT tried 4 of the lowest paths, and a lower one may exist. Moves between sites and conformers are taken to be faster than the step. One calculator jumped between all these structures, which is the likely cause of any warning on its trajectory's energy.", "known_errors": ["Against 15 barriers of small molecules on Ru, Rh, Ir and NiAl, derived from measurements (three are those of functionals that match molecular beams, one of them RPBE), the mean absolute error was 0.41 eV (46% of the mean size) in rev-vdW-DF2, 0.50 (55%) in r²SCAN+rVV10, 0.35 (39%) in optB88-vdW and 0.16 (18%) in RPBE. On average rev-vdW-DF2 put the 7 from the gas 0.56 eV (77%) too low, the 5 splittings on the surface 0.29 eV (31%) too low and the 3 recombinations 0.28 eV (22%) too high. In rev-vdW-DF2, 29 differences between them of over 0.2 eV (0.87 on average) were 58% off, and 86% had the right sign. So rev-vdW-DF2 missed our pass mark (0.2 eV and 25%, with differences under 50% off and 85% right in sign). RPBE met it. Trends between faces are barely tested. No measured case had a halogen, a precursor or a large ligand, or was on Mo or a silicide.", "A random 162 steps were searched again on PET-MAD alone, about three times as hard and from another seed. In rev-vdW-DF2 its top was over 0.1 eV lower (about 14% of a typical barrier) in 24, and that much higher in 11. Only 10 of the lower ones were converged saddles that lead to the products, and those were at most 0.5 eV lower.", "As a test of the program alone, VASP made r²SCAN+rVV10 single points on the same structures for 1099 steps of smaller fragments without spin. Its barriers differed from our DFT code's by a mean 0.004 eV (0.6% of their mean size), and by at most 0.03."], "outcome": "The top is a saddle that was converged on DFT's forces, with a negative curvature along its mode. DFT relaxations from its two sides gave the structures before and after it. Those could stop at 0.05 eV/Å, so either may be a shelf and no true minimum. The saddle's mode hardly changes the reacting P–H distance, so it's mainly another motion, such as a turn, a slide or an approach to the slab.", "top_above_the_reactants_eV": {"rev-vdW-DF2": 0.84, "r²SCAN+rVV10": 0.91, "optB88-vdW": 0.88, "RPBE": 0.86, "range": "0.07 eV, 8% of their mean size (0.07 eV without RPBE)"}, "top_above_the_free_molecule_eV": {"rev-vdW-DF2": -0.82, "r²SCAN+rVV10": -0.94, "optB88-vdW": -0.76, "RPBE": -0.29, "range": "0.65 eV, 93% of their mean size (0.18 eV without RPBE)", "signs": "agree"}, "reaction_energy_eV": {"rev-vdW-DF2": 0.2, "r²SCAN+rVV10": 0.16, "optB88-vdW": 0.24, "RPBE": 0.27, "range": "0.11 eV, 51% of their mean size (0.08 eV without RPBE)", "signs": "agree"}, "rates": {"about": "By transition-state theory, at kT/h over the highest in free energy of the top and the two sides, with no tunnelling, diffusion or count of equivalent paths. Where two fragments meet, a constant is per site, and is to be multiplied by both coverages. The adsorbate's atoms vibrate harmonically on a rigid slab, with imaginary modes and those under 50 cm⁻¹ raised to that, which understates the entropy of what is loosely bound.", "°C": [200, 300, 400], "forward": {"rev-vdW-DF2_zero_point_change_to_the_top_eV": -0.07, "rev-vdW-DF2_prefactor_over_the_top_at_300_°C_per_s": "2.8e+12", "log10_rate_constant_per_s": {"rev-vdW-DF2": [4.2, 5.7, 6.7], "r²SCAN+rVV10": [3.5, 5.1, 6.2], "optB88-vdW": [3.8, 5.4, 6.4], "RPBE": [4.0, 5.5, 6.6], "range": [0.7, 0.6, 0.5], "range_without_RPBE": [0.7, 0.6, 0.5]}}, "backward": {"rev-vdW-DF2_zero_point_change_to_the_top_eV": 0.0, "rev-vdW-DF2_prefactor_over_the_top_at_300_°C_per_s": "1.4e+13", "log10_rate_constant_per_s": {"rev-vdW-DF2": [6.2, 7.4, 8.3], "r²SCAN+rVV10": [5.1, 6.5, 7.5], "optB88-vdW": [6.3, 7.5, 8.4], "RPBE": [6.8, 8.0, 8.8], "range": [1.7, 1.5, 1.3], "range_without_RPBE": [1.2, 1.0, 0.9]}}, "from_the_gas": {"about": "Of an ideal gas that is trapped at every collision, and then either leaves or takes this step, on 15 sites a nm².", "collisions_per_site_and_s_at_10_Pa": [14000.0, 13000.0, 12000.0], "log10_chance_per_collision": {"rev-vdW-DF2": [0.0, 0.0, 0.0], "r²SCAN+rVV10": [0.0, 0.0, 0.0], "optB88-vdW": [0.0, 0.0, 0.0], "RPBE": [-0.8, -1.2, -1.4], "range": [0.8, 1.2, 1.4], "range_without_RPBE": [0.0, 0.0, 0.0]}}}, "in_rev-vdW-DF2": {"apart": {"PH3*": "P to 1 Co", "H*": "H to 1 Co and 1 Si", "PH2*": "P to 1 Co and 1 Si"}, "along_the_path": {"before": {"eV_against_the_top_on_the_structures_mesh": -0.03, "parting_P1–H3_Å": 1.59, "bonded": "P to 1 Co; H to 1 Co"}, "top": {"eV_against_the_top_on_the_structures_mesh": 0.0, "parting_P1–H3_Å": 1.61, "bonded": "P to 1 Co; H to 1 Co"}, "after": {"eV_against_the_top_on_the_structures_mesh": -0.43, "parting_P1–H3_Å": 2.49, "bonded": "P to 1 Co and 1 Si; H to 1 Co"}}, "at_the_top": {"bonds_to_the_slab_Å": {"P1–Co(s)": [2.33], "H3–Co(s)": [1.59]}, "own_bonds_Å": {"P1–H2": 1.43, "P1–H3": 1.61, "P1–H4": 1.44}, "bader_charge_e": -0.08, "bader_charges_e": {"P1": 0.99, "H2": -0.44, "H3": -0.21, "H4": -0.43}, "work_function_eV": {"clean": 4.79, "with_it": 4.63}, "d_band_centre_of_the_bonded_atoms_when_clean_eV": -1.05, "largest_move_of_a_slab_atom_Å": 0.14, "wavenumbers_cm-1": "64i 72 189 208 404 545 828 1046 1240 1607 2239 2286", "structure_Å": "P1 0.00 0.00 2.28; H2 0.38 1.26 2.84; H3 1.37 0.17 1.45; H4 0.78 -0.79 3.19; Co(s) 0.69 -0.18 0.06"}}, "notes": ["No barrier was sought between the gas and its adsorbed state."], "run_times": ["a search for a fragment's poses with the learned potential PET-MAD (100 atoms): 249 s on 16 vCPUs (Intel Xeon).", "a search for a step's saddles with the learned potential PET-MAD (100 atoms): 904 s on 16 vCPUs (Intel Xeon).", "rev-vdW-DF2 search for a saddle and its ends in our DFT code, with the learned potential PET-MAD choosing the steps, 2 runs (100 atoms): 297 to 742 s each on 16 vCPUs (AMD EPYC).", "rev-vdW-DF2 relaxation of a slab in our DFT code (96 atoms): 26 s on 16 vCPUs (AMD EPYC).", "rev-vdW-DF2 single point on a slab in our DFT code, with a search for lower electronic states, 3 runs (96 to 100 atoms): 20 to 360 s each on 16 vCPUs (AMD EPYC).", "r²SCAN+rVV10 single point on a slab in our DFT code, with a search for lower electronic states, 2 runs (96 to 100 atoms): 137 to 140 s each on 16 vCPUs (AMD EPYC).", "optB88-vdW single point on a slab in our DFT code, with a search for lower electronic states, 2 runs (96 to 100 atoms): 38 to 46 s each on 16 vCPUs (AMD EPYC).", "RPBE single point on a slab in our DFT code, with a search for lower electronic states, 2 runs (96 to 100 atoms): 33 to 67 s each on 16 vCPUs (AMD EPYC, Intel Xeon).", "searches for saddles and their ends with a learned potential, and not DFT (100 atoms): 26 s on one shared H100.", "rev-vdW-DF2 force constants of an adsorbate by finite differences in our DFT code (100 atoms): 353 s on 16 vCPUs (AMD EPYC)."]}